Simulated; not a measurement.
{"formula": "Ba2YPuS6", "space_group": "P2_1/c", "property": "orbital make-up of the electronic states", "method": {"name": "r²SCAN+rVV10, with Löwdin's projections of the states", "program": "our DFT code", "known_error": "In our tests on 61 crystals, our DFT code and VASP agreed within 0.05 eV on a centre and 1 point on a share nine times in ten, but another choice of orbitals often changes a share by 10 to 60% of itself, and typically moves a centre by 0.1 eV, or by 0.3 for an early metal's d and 0.7 for a metal's p."}, "notes": ["Our DFT code projects the states on free atoms' orbitals, made orthogonal by Löwdin's method, and our own script averages over energy, so counts and shares are approximate.", "A shell's centre is the mean energy of the middle 80% of its filled states, over all its element's atoms, and its marks are the means around their 10% and 90% points. Its count includes its share of the bonds, so a formally empty shell has one too.", "Energies are from the valence-band top, and states are counted down to −12 eV, or −17 for Ba 5p, Y 4d, Pu 6d and S 3p. A shell may have gaps between its marks, so its centre is a mean and needn't be a level. Weight in a distant band can pull a mark far out, and the centre too.", "In reality the 5f states of Pu are much changed by spin–orbit coupling and by correlation, which are left out, so their figures are only a rough guide.", "The shares of the highest filled and the lowest empty state are means over any states that are degenerate with them. Those within 0.3 eV can differ, since a flatter band nearby can outweigh that state.", "The rest of the states lies in shells that aren't named, such as most elements' outer s, or in no orbital, as between the atoms. Most metals' empty p shells aren't projected on, so their neighbours' counts and shares take in part of that weight.", "The empty d shell of Ba is projected on for the shares, and not for the counts.", "The d shells of Ba, Y and Pu are wide enough to take in part of the neighbours' states, so their weight in the filled states can be too high.", "These states are calculated without spin–orbit coupling, which would split Ba 5p.", "The remaining notes are on the crystal's structure and ground state.", "A partly filled 5f shell has several states in r²SCAN, and a calculation can end in one that is up to 0.1 eV per atom above the lowest, with another gap and another ranking of the magnetic orders.", "r²SCAN puts the filled 5f levels of plutonium too high and the empty ones too low, so the real gap may be much wider than r²SCAN's.", "r²SCAN+rVV10 can choose the wrong magnetic order, or give one to a crystal that really has none."], "caution": "The crystal's structure or ground state is in some doubt; see the notes after the results.", "values": {"filled_shells": {"Ba 5p": {"electrons_per_atom": 6.0, "centre_eV": -11.67, "lower_mark_eV": -12.3, "upper_mark_eV": -10.6}, "Y 4d": {"electrons_per_atom": 1.9, "centre_eV": null, "lower_mark_eV": null, "upper_mark_eV": -0.9}, "Pu 6d": {"electrons_per_atom": 2.7, "centre_eV": null, "lower_mark_eV": null, "upper_mark_eV": -1.5}, "Pu 5f": {"electrons_per_atom": 5.0, "centre_eV": -1.28, "lower_mark_eV": -2.0, "upper_mark_eV": -0.4}, "S 3p": {"electrons_per_atom": 4.8, "centre_eV": -1.44, "lower_mark_eV": -2.7, "upper_mark_eV": -0.2}}, "shares_within_0.3_eV_of_the_valence_band_top_percent": {"S 3p": 83, "Pu 5f": 10, "Ba 5d": 4, "Y 4d": 1, "the rest": 3}, "shares_within_0.3_eV_of_the_conduction_band_bottom_percent": {"Pu 5f": 69, "S 3p": 24, "Y 4d": 3, "Ba 5d": 1, "the rest": 3}, "shares_of_the_highest_filled_state_percent": {"S 3p": 89, "Pu 5f": 5, "Ba 5d": 3, "Y 4d": 1, "the rest": 2}, "shares_of_the_lowest_empty_state_percent": {"Pu 5f": 81, "S 3p": 13, "Y 4d": 2, "Ba 5d": 1, "the rest": 3}}, "structure": {"cell": {"a": 7.145, "b": 7.385, "c": 12.497, "beta": 124.89}, "sites": [["Ba", "4e", 0.2653, 0.0601, 0.7492], ["Y", "2a", 0, 0, 0], ["Pu", "2d", 0.5, 0, 0.5], ["S", "4e", 0.1713, 0.0172, 0.255], ["S", "4e", 0.2517, 0.6991, 0.0438], ["S", "4e", 0.3473, 0.2086, 0.0436]], "relaxed_in": "r²SCAN+rVV10", "starting_structure": "a calculated one from the Alexandria database"}, "ground_state": {"method": "r²SCAN+rVV10", "program": "our DFT code", "energy_above_hull_meV_per_atom": 75, "magnetic_order": "antiferromagnetic"}, "notes_on_the_results": {"notes": ["Part of Y 4d lies far down, among the s bands, which pull its lower mark down to −11.1 eV, and can pull its centre too, which comes out at −3.05 eV, so neither is given as a value.", "Part of Pu 6d lies far down, among the s bands, which pull its lower mark down to −11.7 eV, and can pull its centre too, which comes out at −4.35 eV, so neither is given as a value.", "The highest energy at which Ba 5p holds most of the states is −11.48 eV, with no empty range between that and the next filled states.", "The remaining notes are on the crystal's structure and ground state.", "The ground state's moments on plutonium are the spins alone, without the orbital moments that spin–orbit coupling brings. The real moments on plutonium, and their order, may be quite different, or they may vanish."]}, "run_times": {"this_property": ["Our DFT code, r²SCAN+rVV10 single point with density of states, 2 runs (40 atoms, 36 k-points, 200-point k-mesh for the density of states, spin-polarised): 15 to 19 min each on 16 vCPUs (Intel Xeon).", "Of these, the runs added for the analysis of the shells (methods run: r²SCAN+rVV10) used 5.1 vCPU-hours.", "Of these, the runs added for the analysis of the band edges (methods run: r²SCAN+rVV10) used 3.9 vCPU-hours.", "A calculation may also rest on runs that weren't added for it."]}}